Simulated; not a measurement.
{"material": "amorphous Ti₀.₆Ta₀.₄O₂.₂ on GaN", "family": "amorphous insulators on GaN and silicon carbide", "design": {"channel": "GaN", "host": "Ti", "guest": "Ta", "share": 0.4, "nitrogen": 0}, "what": "one periodic stack of amorphous Ti₀.₆Ta₀.₄O₂.₂ and GaN(0001), with two interfaces", "formula": "Ga120Ta14Ti21H18N120O86", "method": "Quenched from the melt with the learned potential PET-MAD, and partly relaxed in r²SCAN with the channel's inner planes held. The barriers use this stack's line-up, HSE06 edges for the channel, and dielectric-dependent PBE0 edges for the vibrating glass. The channel is two mirrored halves, whose backs are capped with hydrogen and face each other across a gap.", "check_against_measurements": {"summary": "Barriers for holes were compared with 18 photoemission values from three groups, mostly of simple oxides on GaN. A change of insulator within one group's values was 0.63 eV off, against 1.03 eV for predicting no change, but among the metal oxides alone it was hardly better than predicting no change. Barriers for electrons failed the same check (1.6 eV off, no better than no change), and oxynitrides, the interface's own dipole and the other properties are unchecked.", "properties": {"barrier for holes": {"bar": "missed, with an error in a change of 0.63 eV, where 0.5 was allowed and predicting no change gives 1.03", "least_change_taken_as_resolved": "0.65 eV"}}, "failed": {"barrier for electrons": "an error in a change of 1.63 eV, against a bar of 0.50 and 1.60 for predicting no change"}}, "known_limit": "Against 12 measured cases on GaN and SiC, ten of this method's conduction edges were within about 0.8 eV, as often high as low. MgO's was about 3 eV too low, and that of an oxide of Al and Ti 1.5 eV too high. So a change in the barrier for electrons between insulators was no better than predicting none.", "caveats": ["By our own rule, a cell is partly crystallised if its cations' strongest Bragg peak is over half a perfect crystal's. Glassy ones have 0.15 to 0.4 of it, and some lie between.", "The hybrid's gaps of these glasses can miss those of real films by about 2 eV either way. Silica's is 9.9 eV against a measured 8.9 (Afanas'ev and Stesmans, 2000), and MgO's barriers on GaN are 2.3 eV for holes and 0.1 for electrons, against a measured 1.2 and 2.8 (Supardan and colleagues, 2019)."], "against_photoemission": "This very pair wasn't compared. In the check's TiO₂ on GaN, the insulator's conduction edge over the channel's valence edge is 0.53 eV above one group's measured value, and the barrier for holes is 0.34 eV above one group's measured value. This design may miss by another amount.", "quench_ps": 13.8, "partly_crystallised": false, "strongest_bragg_peak_of_the_cations": 0.236, "barriers_ev": {"electrons": 0.608, "holes": 1.217}, "r2scan_gap_at_one_k_point_ev": 2.378, "largest_force_left_ev_angstrom": 0.067, "structure_from_learned_potential": {"lattice_angstrom": [[9.567, 5.524, 0.0], [-9.567, 5.524, 0.0], [0.0, 0.0, 47.689]], "sites_fractional": [["Ga", 0.9992, 0.5012, 0.5879], ["Ga", 0.1636, 0.8317, 0.5892], ["Ga", 0.9997, 0.9998, 0.5882], ["Ga", 0.1667, 0.3341, 0.5881], ["Ga", 0.331, 0.6662, 0.5868], ["Ga", 0.3319, 0.1673, 0.5865], ["Ga", 0.5022, 0.503, 0.5881], ["Ga", 0.6662, 0.8343, 0.588], ["Ga", 0.5017, 0.0002, 0.5882], ["Ga", 0.6657, 0.3319, 0.5891], ["Ga", 0.8333, 0.6699, 0.5898], ["Ga", 0.8327, 0.1642, 0.5897], ["N", 0.1656, 0.6679, 0.5742], ["N", 0.3331, 0.9981, 0.5756], ["N", 0.164, 0.167, 0.5744], ["N", 0.3339, 0.5002, 0.5749], ["N", 0.4996, 0.8336, 0.5744], ["N", 0.5009, 0.3349, 0.5751], ["N", 0.6684, 0.6694, 0.5745], ["N", 0.8329, 0.9997, 0.5749], ["N", 0.6683, 0.1664, 0.5751], ["N", 0.8305, 0.5012, 0.576], ["N", 0.9997, 0.8338, 0.5749], ["N", 0.9977, 0.332, 0.5756], ["Ga", 0.1664, 0.6672, 0.5337], ["Ga", 0.3331, 0.9989, 0.5342], ["Ga", 0.1657, 0.1665, 0.5337], ["Ga", 0.3336, 0.4999, 0.5339], ["Ga", 0.5004, 0.8336, 0.5338], ["Ga", 0.5008, 0.334, 0.534], ["Ga", 0.6675, 0.6674, 0.534], ["Ga", 0.8333, 0.0, 0.5341], ["Ga", 0.6673, 0.1667, 0.5342], ["Ga", 0.8327, 0.5005, 0.5346], ["Ga", 0.9998, 0.8331, 0.5342], ["Ga", 0.9993, 0.3328, 0.5344], ["N", 0.0, 0.5, 0.5205], ["N", 0.1667, 0.8333, 0.5205], ["N", 0.0, 0.0, 0.5205], ["N", 0.1667, 0.3333, 0.5205], ["N", 0.3333, 0.6667, 0.5205], ["N", 0.3333, 0.1667, 0.5205], ["N", 0.5, 0.5, 0.5205], ["N", 0.6667, 0.8333, 0.5205], ["N", 0.5, 0.0, 0.5205], ["N", 0.6667, 0.3333, 0.5205], ["N", 0.8333, 0.6667, 0.5205], ["N", 0.8333, 0.1667, 0.5205], ["Ga", 0.0, 0.5, 0.4794], ["Ga", 0.1667, 0.8333, 0.4794], ["Ga", 0.0, 0.0, 0.4794], ["Ga", 0.1667, 0.3333, 0.4794], ["Ga", 0.3333, 0.6667, 0.4794], ["Ga", 0.3333, 0.1667, 0.4794], ["Ga", 0.5, 0.5, 0.4794], ["Ga", 0.6667, 0.8333, 0.4794], ["Ga", 0.5, 0.0, 0.4794], ["Ga", 0.6667, 0.3333, 0.4794], ["Ga", 0.8333, 0.6667, 0.4794], ["Ga", 0.8333, 0.1667, 0.4794], ["N", 0.1667, 0.6667, 0.466], ["N", 0.3333, 1.0, 0.466], ["N", 0.1667, 0.1667, 0.466], ["N", 0.3333, 0.5, 0.466], ["N", 0.5, 0.8333, 0.466], ["N", 0.5, 0.3333, 0.466], ["N", 0.6667, 0.6667, 0.466], ["N", 0.8333, 1.0, 0.466], ["N", 0.6667, 0.1667, 0.466], ["N", 0.8333, 0.5, 0.466], ["N", 0.0, 0.8333, 0.466], ["N", 1.0, 0.3333, 0.466], ["Ga", 0.1667, 0.6667, 0.425], ["Ga", 0.3333, 1.0, 0.425], ["Ga", 0.1667, 0.1667, 0.425], ["Ga", 0.3333, 0.5, 0.425], ["Ga", 0.5, 0.8333, 0.425], ["Ga", 0.5, 0.3333, 0.425], ["Ga", 0.6667, 0.6667, 0.425], ["Ga", 0.8333, 1.0, 0.425], ["Ga", 0.6667, 0.1667, 0.425], ["Ga", 0.8333, 0.5, 0.425], ["Ga", 0.0, 0.8333, 0.425], ["Ga", 1.0, 0.3333, 0.425], ["N", 0.0, 0.5, 0.4115], ["N", 0.1667, 0.8333, 0.4115], ["N", 0.0, 0.0, 0.4115], ["N", 0.1667, 0.3333, 0.4115], ["N", 0.3333, 0.6667, 0.4115], ["N", 0.3333, 0.1667, 0.4115], ["N", 0.5, 0.5, 0.4115], ["N", 0.6667, 0.8333, 0.4115], ["N", 0.5, 0.0, 0.4115], ["N", 0.6667, 0.3333, 0.4115], ["N", 0.8333, 0.6667, 0.4115], ["N", 0.8333, 0.1667, 0.4115], ["Ga", 0.0, 0.5, 0.3705], ["Ga", 0.1667, 0.8333, 0.3705], ["Ga", 0.0, 0.0, 0.3705], ["Ga", 0.1667, 0.3333, 0.3705], ["Ga", 0.3333, 0.6667, 0.3705], ["Ga", 0.3333, 0.1667, 0.3705], ["Ga", 0.5, 0.5, 0.3705], ["Ga", 0.6667, 0.8333, 0.3705], ["Ga", 0.5, 0.0, 0.3705], ["Ga", 0.6667, 0.3333, 0.3705], ["Ga", 0.8333, 0.6667, 0.3705], ["Ga", 0.8333, 0.1667, 0.3705], ["N", 0.1667, 0.6667, 0.3571], ["N", 0.3333, 1.0, 0.3571], ["N", 0.1667, 0.1667, 0.3571], ["N", 0.3333, 0.5, 0.3571], ["N", 0.5, 0.8333, 0.3571], ["N", 0.5, 0.3333, 0.3571], ["N", 0.6667, 0.6667, 0.3571], ["N", 0.8333, 1.0, 0.3571], ["N", 0.6667, 0.1667, 0.3571], ["N", 0.8333, 0.5, 0.3571], ["N", 0.0, 0.8333, 0.3571], ["N", 1.0, 0.3333, 0.3571], ["H", 0.3333, 1.0, 0.3357], ["H", 0.1667, 0.1667, 0.3357], ["H", 0.3333, 0.5, 0.3357], ["H", 0.5, 0.8333, 0.3357], ["H", 0.6667, 0.6667, 0.3357], ["H", 0.6667, 0.1667, 0.3357], ["H", 0.8333, 0.5, 0.3357], ["H", 0.0, 0.8333, 0.3357], ["H", 1.0, 0.3333, 0.3357], ["Ga", 0.9958, 0.4999, 0.0025], ["Ga", 0.1626, 0.8328, 0.0014], ["Ga", 0.9971, 0.0003, 1.0], ["Ga", 0.1663, 0.3317, 0.9999], ["Ga", 0.328, 0.6664, 0.9983], ["Ga", 0.3309, 0.1662, 0.0005], ["Ga", 0.4954, 0.4982, 0.0003], ["Ga", 0.6651, 0.8367, 0.9988], ["Ga", 0.4973, 0.0002, 0.0004], ["Ga", 0.6646, 0.3337, 0.0014], ["Ga", 0.8299, 0.6667, 0.9997], ["Ga", 0.8311, 0.1671, 0.0], ["N", 0.1639, 0.6657, 0.0144], ["N", 0.3309, 0.9993, 0.0134], ["N", 0.1632, 0.1645, 0.014], ["N", 0.3311, 0.5019, 0.0128], ["N", 0.4955, 0.8313, 0.0127], ["N", 0.4979, 0.3334, 0.0142], ["N", 0.6623, 0.6686, 0.0126], ["N", 0.8308, 0.0016, 0.0134], ["N", 0.6651, 0.1671, 0.0138], ["N", 0.8306, 0.5016, 0.0145], ["N", 0.9949, 0.8327, 0.0134], ["N", 0.999, 0.3324, 0.013], ["Ga", 0.1672, 0.6667, 0.0547], ["Ga", 0.3334, 0.0002, 0.0544], ["Ga", 0.1661, 0.1662, 0.0544], ["Ga", 0.3332, 0.5007, 0.0539], ["Ga", 0.4993, 0.8325, 0.0538], ["Ga", 0.4997, 0.3334, 0.0546], ["Ga", 0.6661, 0.6673, 0.0538], ["Ga", 0.833, 0.0001, 0.0542], ["Ga", 0.6667, 0.1667, 0.0545], ["Ga", 0.833, 0.5006, 0.0549], ["Ga", 0.999, 0.8332, 0.0543], ["Ga", 0.0001, 0.3327, 0.0543], ["N", 0.0, 0.5, 0.0679], ["N", 0.1667, 0.8333, 0.0679], ["N", 0.0, 0.0, 0.0679], ["N", 0.1667, 0.3333, 0.0679], ["N", 0.3333, 0.6667, 0.0679], ["N", 0.3333, 0.1667, 0.0679], ["N", 0.5, 0.5, 0.0679], ["N", 0.6667, 0.8333, 0.0679], ["N", 0.5, 0.0, 0.0679], ["N", 0.6667, 0.3333, 0.0679], ["N", 0.8333, 0.6667, 0.0679], ["N", 0.8333, 0.1667, 0.0679], ["Ga", 0.0, 0.5, 0.1089], ["Ga", 0.1667, 0.8333, 0.1089], ["Ga", 0.0, 0.0, 0.1089], ["Ga", 0.1667, 0.3333, 0.1089], ["Ga", 0.3333, 0.6667, 0.1089], ["Ga", 0.3333, 0.1667, 0.1089], ["Ga", 0.5, 0.5, 0.1089], ["Ga", 0.6667, 0.8333, 0.1089], ["Ga", 0.5, 0.0, 0.1089], ["Ga", 0.6667, 0.3333, 0.1089], ["Ga", 0.8333, 0.6667, 0.1089], ["Ga", 0.8333, 0.1667, 0.1089], ["N", 0.1667, 0.6667, 0.1223], ["N", 0.3333, 1.0, 0.1223], ["N", 0.1667, 0.1667, 0.1223], ["N", 0.3333, 0.5, 0.1223], ["N", 0.5, 0.8333, 0.1223], ["N", 0.5, 0.3333, 0.1223], ["N", 0.6667, 0.6667, 0.1223], ["N", 0.8333, 1.0, 0.1223], ["N", 0.6667, 0.1667, 0.1223], ["N", 0.8333, 0.5, 0.1223], ["N", 0.0, 0.8333, 0.1223], ["N", 1.0, 0.3333, 0.1223], ["Ga", 0.1667, 0.6667, 0.1634], ["Ga", 0.3333, 1.0, 0.1634], ["Ga", 0.1667, 0.1667, 0.1634], ["Ga", 0.3333, 0.5, 0.1634], ["Ga", 0.5, 0.8333, 0.1634], ["Ga", 0.5, 0.3333, 0.1634], ["Ga", 0.6667, 0.6667, 0.1634], ["Ga", 0.8333, 1.0, 0.1634], ["Ga", 0.6667, 0.1667, 0.1634], ["Ga", 0.8333, 0.5, 0.1634], ["Ga", 0.0, 0.8333, 0.1634], ["Ga", 1.0, 0.3333, 0.1634], ["N", 0.0, 0.5, 0.1768], ["N", 0.1667, 0.8333, 0.1768], ["N", 0.0, 0.0, 0.1768], ["N", 0.1667, 0.3333, 0.1768], ["N", 0.3333, 0.6667, 0.1768], ["N", 0.3333, 0.1667, 0.1768], ["N", 0.5, 0.5, 0.1768], ["N", 0.6667, 0.8333, 0.1768], ["N", 0.5, 0.0, 0.1768], ["N", 0.6667, 0.3333, 0.1768], ["N", 0.8333, 0.6667, 0.1768], ["N", 0.8333, 0.1667, 0.1768], ["Ga", 0.0, 0.5, 0.2178], ["Ga", 0.1667, 0.8333, 0.2178], ["Ga", 0.0, 0.0, 0.2178], ["Ga", 0.1667, 0.3333, 0.2178], ["Ga", 0.3333, 0.6667, 0.2178], ["Ga", 0.3333, 0.1667, 0.2178], ["Ga", 0.5, 0.5, 0.2178], ["Ga", 0.6667, 0.8333, 0.2178], ["Ga", 0.5, 0.0, 0.2178], ["Ga", 0.6667, 0.3333, 0.2178], ["Ga", 0.8333, 0.6667, 0.2178], ["Ga", 0.8333, 0.1667, 0.2178], ["N", 0.1667, 0.6667, 0.2313], ["N", 0.3333, 1.0, 0.2313], ["N", 0.1667, 0.1667, 0.2313], ["N", 0.3333, 0.5, 0.2313], ["N", 0.5, 0.8333, 0.2313], ["N", 0.5, 0.3333, 0.2313], ["N", 0.6667, 0.6667, 0.2313], ["N", 0.8333, 1.0, 0.2313], ["N", 0.6667, 0.1667, 0.2313], ["N", 0.8333, 0.5, 0.2313], ["N", 0.0, 0.8333, 0.2313], ["N", 1.0, 0.3333, 0.2313], ["H", 0.3333, 1.0, 0.2527], ["H", 0.1667, 0.1667, 0.2527], ["H", 0.3333, 0.5, 0.2527], ["H", 0.5, 0.8333, 0.2527], ["H", 0.6667, 0.6667, 0.2527], ["H", 0.6667, 0.1667, 0.2527], ["H", 0.8333, 0.5, 0.2527], ["H", 0.0, 0.8333, 0.2527], ["H", 1.0, 0.3333, 0.2527], ["O", 0.3162, 0.1643, 0.6242], ["O", 0.7506, 0.8066, 0.865], ["O", 0.0286, 0.1815, 0.6736], ["Ti", 0.3051, 0.1513, 0.6602], ["O", 0.9028, 0.4508, 0.767], ["O", 0.68, 0.6095, 0.9078], ["O", 0.5327, 0.7101, 0.6711], ["Ti", 0.5864, 0.2552, 0.8925], ["O", 0.7283, 0.2193, 0.6821], ["Ti", 0.6046, 0.1625, 0.6521], ["O", 0.7548, 0.4347, 0.7157], ["O", 0.7871, 0.6391, 0.962], ["Ta", 0.6516, 0.0079, 0.9392], ["Ta", 0.5686, 0.4654, 0.7923], ["O", 0.2915, 0.6621, 0.9601], ["O", 0.783, 0.7198, 0.7242], ["O", 0.6851, 0.9147, 0.7339], ["Ta", 0.6494, 0.4868, 0.9416], ["O", 0.0088, 0.6906, 0.6723], ["Ti", 0.7338, 0.3467, 0.7479], ["O", 0.535, 0.5354, 0.626], ["O", 0.6632, 0.5654, 0.8279], ["O", 0.7786, 0.0117, 0.6857], ["Ta", 0.4525, 0.9118, 0.8733], ["O", 0.2537, 0.9399, 0.7793], ["Ti", 0.9804, 0.9994, 0.9253], ["O", 0.9872, 0.4996, 0.9629], ["O", 0.8215, 0.18, 0.9603], ["O", 0.3305, 0.6861, 0.6254], ["O", 0.9216, 0.0858, 0.8438], ["O", 0.5025, 0.9947, 0.73], ["Ti", 0.0208, 0.4959, 0.7956], ["O", 0.2878, 0.2899, 0.6803], ["Ta", 0.4143, 0.6196, 0.7546], ["O", 0.6782, 0.4933, 0.7608], ["O", 0.8323, 0.022, 0.9085], ["O", 0.3854, 0.3249, 0.7858], ["O", 0.648, 0.8295, 0.6274], ["O", 0.9922, 0.3252, 0.8061], ["O", 0.1453, 0.002, 0.6742], ["O", 0.0139, 0.5217, 0.6256], ["O", 0.9774, 0.993, 0.9619], ["O", 0.5341, 0.2387, 0.7465], ["O", 0.6847, 0.3569, 0.963], ["O", 0.4677, 0.5914, 0.8639], ["O", 0.0846, 0.1556, 0.7856], ["Ti", 0.6403, 0.9981, 0.7638], ["Ta", 0.6447, 0.6095, 0.8679], ["O", 0.6435, 0.5469, 0.6788], ["O", 0.1938, 0.6674, 0.794], ["O", 0.9281, 0.5195, 0.824], ["Ti", 0.7922, 0.9846, 0.8696], ["O", 0.743, 0.178, 0.7421], ["Ta", 0.6567, 0.539, 0.7171], ["O", 0.3288, 0.1773, 0.9628], ["O", 0.7958, 0.4657, 0.9168], ["O", 0.539, 0.6158, 0.7836], ["O", 0.0699, 0.6658, 0.9106], ["O", 0.6407, 0.3438, 0.8088], ["O", 0.9547, 0.8388, 0.91], ["O", 0.5282, 0.9563, 0.6807], ["Ta", 0.4776, 0.8133, 0.6494], ["Ti", 0.1414, 0.6645, 0.9461], ["O", 0.8307, 0.1334, 0.6285], ["O", 0.3741, 0.886, 0.8347], ["Ti", 0.9419, 0.1472, 0.8073], ["O", 0.1382, 0.8019, 0.9635], ["O", 0.8464, 0.8457, 0.671], ["O", 0.1785, 0.3457, 0.6265], ["O", 0.26, 0.9181, 0.7211], ["Ta", 0.7484, 0.4311, 0.8408], ["O", 0.2577, 0.4652, 0.7677], ["Ti", 0.2224, 0.2721, 0.7634], ["O", 0.5353, 0.9049, 0.909], ["Ti", 0.0047, 0.8281, 0.6528], ["O", 0.5047, 0.0378, 0.7809], ["O", 0.6724, 0.879, 0.9609], ["O", 0.5202, 0.9941, 0.6277], ["O", 0.9868, 0.9901, 0.6272], ["O", 0.0011, 0.3734, 0.9143], ["O", 0.4891, 0.4698, 0.961], ["Ta", 0.3442, 0.8517, 0.7965], ["O", 0.7711, 0.0417, 0.7903], ["O", 0.9788, 0.9998, 0.7215], ["O", 0.8442, 0.6133, 0.8663], ["O", 0.4703, 0.8022, 0.7765], ["O", 0.449, 0.076, 0.8827], ["Ti", 0.1715, 0.3576, 0.6626], ["O", 0.8293, 0.6987, 0.6286], ["Ti", 0.8104, 0.8886, 0.7093], ["Ti", 0.6801, 0.0775, 0.7055], ["O", 0.6283, 0.9695, 0.8576], ["O", 0.168, 0.4268, 0.8575], ["O", 0.6561, 0.2953, 0.627], ["O", 0.317, 0.441, 0.9116], ["O", 0.5212, 0.0131, 0.9621], ["O", 0.5891, 0.4029, 0.8688], ["Ti", 0.1182, 0.6339, 0.6527], ["O", 0.3492, 0.7023, 0.7271], ["O", 0.463, 0.1595, 0.672], ["O", 0.6876, 0.1928, 0.9172], ["O", 0.7294, 0.2885, 0.864], ["O", 0.1888, 0.3246, 0.9622], ["Ti", 0.1399, 0.149, 0.7082], ["O", 0.1373, 0.2782, 0.7288], ["O", 0.1411, 0.4966, 0.672], ["O", 0.2988, 0.7733, 0.6706], ["O", 0.3133, 0.7226, 0.8818], ["O", 0.1312, 0.8147, 0.6278], ["O", 0.2617, 0.1482, 0.7393], ["Ta", 0.2977, 0.29, 0.9375], ["Ti", 0.3608, 0.8464, 0.7063], ["Ti", 0.658, 0.664, 0.6485], ["O", 0.1547, 0.1434, 0.9164], ["Ta", 0.8611, 0.3454, 0.9356], ["O", 0.4863, 0.5349, 0.7298], ["Ti", 0.9085, 0.66, 0.9021], ["Ta", 0.3776, 0.0579, 0.7489], ["O", 0.4991, 0.317, 0.9189], ["Ti", 0.8879, 0.0424, 0.6511], ["Ta", 0.2922, 0.5362, 0.8815]]}, "structure_after_r2scan": {"lattice_angstrom": [[9.567, 5.524, 0.0], [-9.567, 5.524, 0.0], [0.0, 0.0, 47.689]], "sites_fractional": [["Ga", 0.0004, 0.5003, 0.5881], ["Ga", 0.165, 0.831, 0.5889], ["Ga", 0.0008, 0.999, 0.5881], ["Ga", 0.1684, 0.3337, 0.588], ["Ga", 0.3318, 0.6657, 0.5868], ["Ga", 0.3329, 0.1663, 0.5864], ["Ga", 0.5035, 0.5018, 0.5881], ["Ga", 0.667, 0.8331, 0.5877], ["Ga", 0.5031, 0.9993, 0.5881], ["Ga", 0.6664, 0.3304, 0.5891], ["Ga", 0.8344, 0.6694, 0.5896], ["Ga", 0.8344, 0.163, 0.5896], ["N", 0.1665, 0.6669, 0.5742], ["N", 0.3345, 0.9974, 0.5755], ["N", 0.1654, 0.1663, 0.5744], ["N", 0.3355, 0.5001, 0.5749], ["N", 0.5004, 0.8328, 0.5743], ["N", 0.502, 0.334, 0.575], ["N", 0.6694, 0.6685, 0.5744], ["N", 0.834, 0.9986, 0.5748], ["N", 0.6698, 0.1654, 0.5751], ["N", 0.8315, 0.5001, 0.5761], ["N", 0.0009, 0.8332, 0.5748], ["N", 0.9992, 0.3314, 0.5757], ["Ga", 0.1665, 0.6671, 0.5337], ["Ga", 0.3333, 0.9988, 0.5342], ["Ga", 0.1659, 0.1665, 0.5337], ["Ga", 0.3338, 0.5, 0.5339], ["Ga", 0.5004, 0.8335, 0.5337], ["Ga", 0.5009, 0.334, 0.534], ["Ga", 0.6676, 0.6673, 0.5339], ["Ga", 0.8335, 0.0, 0.5341], ["Ga", 0.6675, 0.1666, 0.5342], ["Ga", 0.8328, 0.5004, 0.5346], ["Ga", 0.9999, 0.8331, 0.5341], ["Ga", 0.9995, 0.3327, 0.5344], ["N", 0.0, 0.5, 0.5205], ["N", 0.1667, 0.8333, 0.5205], ["N", 0.0, 0.0, 0.5205], ["N", 0.1667, 0.3333, 0.5205], ["N", 0.3333, 0.6667, 0.5205], ["N", 0.3333, 0.1667, 0.5205], ["N", 0.5, 0.5, 0.5205], ["N", 0.6667, 0.8333, 0.5205], ["N", 0.5, 0.0, 0.5205], ["N", 0.6667, 0.3333, 0.5205], ["N", 0.8333, 0.6667, 0.5205], ["N", 0.8333, 0.1667, 0.5205], ["Ga", 0.0, 0.5, 0.4794], ["Ga", 0.1667, 0.8333, 0.4794], ["Ga", 0.0, 0.0, 0.4794], ["Ga", 0.1667, 0.3333, 0.4794], ["Ga", 0.3333, 0.6667, 0.4794], ["Ga", 0.3333, 0.1667, 0.4794], ["Ga", 0.5, 0.5, 0.4794], ["Ga", 0.6667, 0.8333, 0.4794], ["Ga", 0.5, 0.0, 0.4794], ["Ga", 0.6667, 0.3333, 0.4794], ["Ga", 0.8333, 0.6667, 0.4794], ["Ga", 0.8333, 0.1667, 0.4794], ["N", 0.1667, 0.6667, 0.466], ["N", 0.3333, 1.0, 0.466], ["N", 0.1667, 0.1667, 0.466], ["N", 0.3333, 0.5, 0.466], ["N", 0.5, 0.8333, 0.466], ["N", 0.5, 0.3333, 0.466], ["N", 0.6667, 0.6667, 0.466], ["N", 0.8333, 1.0, 0.466], ["N", 0.6667, 0.1667, 0.466], ["N", 0.8333, 0.5, 0.466], ["N", 0.0, 0.8333, 0.466], ["N", 1.0, 0.3333, 0.466], ["Ga", 0.1667, 0.6667, 0.425], ["Ga", 0.3333, 1.0, 0.425], ["Ga", 0.1667, 0.1667, 0.425], ["Ga", 0.3333, 0.5, 0.425], ["Ga", 0.5, 0.8333, 0.425], ["Ga", 0.5, 0.3333, 0.425], ["Ga", 0.6667, 0.6667, 0.425], ["Ga", 0.8333, 1.0, 0.425], ["Ga", 0.6667, 0.1667, 0.425], ["Ga", 0.8333, 0.5, 0.425], ["Ga", 0.0, 0.8333, 0.425], ["Ga", 1.0, 0.3333, 0.425], ["N", 0.0, 0.5, 0.4115], ["N", 0.1667, 0.8333, 0.4115], ["N", 0.0, 0.0, 0.4115], ["N", 0.1667, 0.3333, 0.4115], ["N", 0.3333, 0.6667, 0.4115], ["N", 0.3333, 0.1667, 0.4115], ["N", 0.5, 0.5, 0.4115], ["N", 0.6667, 0.8333, 0.4115], ["N", 0.5, 0.0, 0.4115], ["N", 0.6667, 0.3333, 0.4115], ["N", 0.8333, 0.6667, 0.4115], ["N", 0.8333, 0.1667, 0.4115], ["Ga", 0.0, 0.5, 0.3705], ["Ga", 0.1667, 0.8333, 0.3705], ["Ga", 0.0, 0.0, 0.3705], ["Ga", 0.1667, 0.3333, 0.3705], ["Ga", 0.3333, 0.6667, 0.3705], ["Ga", 0.3333, 0.1667, 0.3705], ["Ga", 0.5, 0.5, 0.3705], ["Ga", 0.6667, 0.8333, 0.3705], ["Ga", 0.5, 0.0, 0.3705], ["Ga", 0.6667, 0.3333, 0.3705], ["Ga", 0.8333, 0.6667, 0.3705], ["Ga", 0.8333, 0.1667, 0.3705], ["N", 0.1667, 0.6667, 0.3571], ["N", 0.3333, 1.0, 0.3571], ["N", 0.1667, 0.1667, 0.3571], ["N", 0.3333, 0.5, 0.3571], ["N", 0.5, 0.8333, 0.3571], ["N", 0.5, 0.3333, 0.3571], ["N", 0.6667, 0.6667, 0.3571], ["N", 0.8333, 1.0, 0.3571], ["N", 0.6667, 0.1667, 0.3571], ["N", 0.8333, 0.5, 0.3571], ["N", 0.0, 0.8333, 0.3571], ["N", 1.0, 0.3333, 0.3571], ["H", 0.3333, 1.0, 0.3357], ["H", 0.1667, 0.1667, 0.3357], ["H", 0.3333, 0.5, 0.3357], ["H", 0.5, 0.8333, 0.3357], ["H", 0.6667, 0.6667, 0.3357], ["H", 0.6667, 0.1667, 0.3357], ["H", 0.8333, 0.5, 0.3357], ["H", 0.0, 0.8333, 0.3357], ["H", 1.0, 0.3333, 0.3357], ["Ga", 0.9982, 0.5003, 0.0025], ["Ga", 0.1644, 0.8329, 0.0011], ["Ga", 0.9992, 0.0007, 0.9998], ["Ga", 0.1693, 0.3322, 0.9995], ["Ga", 0.3314, 0.667, 0.9988], ["Ga", 0.3331, 0.1666, 0.0003], ["Ga", 0.4981, 0.4986, 1.0], ["Ga", 0.6669, 0.8371, 0.999], ["Ga", 0.4995, 0.0008, 0.0004], ["Ga", 0.667, 0.3346, 0.001], ["Ga", 0.8317, 0.6672, 0.9998], ["Ga", 0.8335, 0.1675, 0.0001], ["N", 0.1661, 0.6662, 0.0143], ["N", 0.3327, 0.9994, 0.0132], ["N", 0.1655, 0.1652, 0.0138], ["N", 0.3336, 0.5018, 0.0128], ["N", 0.4982, 0.8325, 0.0129], ["N", 0.5003, 0.3339, 0.0139], ["N", 0.664, 0.6689, 0.0126], ["N", 0.833, 0.002, 0.0134], ["N", 0.6674, 0.1679, 0.0137], ["N", 0.8332, 0.5024, 0.0144], ["N", 0.9972, 0.8333, 0.0133], ["N", 0.0017, 0.3328, 0.0128], ["Ga", 0.1673, 0.6668, 0.0547], ["Ga", 0.3334, 0.0002, 0.0543], ["Ga", 0.1664, 0.1663, 0.0543], ["Ga", 0.3335, 0.5006, 0.054], ["Ga", 0.4997, 0.8328, 0.0539], ["Ga", 0.5, 0.3335, 0.0545], ["Ga", 0.6661, 0.6672, 0.0539], ["Ga", 0.8333, 0.0002, 0.0542], ["Ga", 0.6669, 0.1669, 0.0545], ["Ga", 0.8332, 0.5007, 0.0549], ["Ga", 0.9993, 0.8333, 0.0543], ["Ga", 0.0005, 0.3328, 0.0543], ["N", 0.0, 0.5, 0.0679], ["N", 0.1667, 0.8333, 0.0679], ["N", 0.0, 0.0, 0.0679], ["N", 0.1667, 0.3333, 0.0679], ["N", 0.3333, 0.6667, 0.0679], ["N", 0.3333, 0.1667, 0.0679], ["N", 0.5, 0.5, 0.0679], ["N", 0.6667, 0.8333, 0.0679], ["N", 0.5, 0.0, 0.0679], ["N", 0.6667, 0.3333, 0.0679], ["N", 0.8333, 0.6667, 0.0679], ["N", 0.8333, 0.1667, 0.0679], ["Ga", 0.0, 0.5, 0.1089], ["Ga", 0.1667, 0.8333, 0.1089], ["Ga", 0.0, 0.0, 0.1089], ["Ga", 0.1667, 0.3333, 0.1089], ["Ga", 0.3333, 0.6667, 0.1089], ["Ga", 0.3333, 0.1667, 0.1089], ["Ga", 0.5, 0.5, 0.1089], ["Ga", 0.6667, 0.8333, 0.1089], ["Ga", 0.5, 0.0, 0.1089], ["Ga", 0.6667, 0.3333, 0.1089], ["Ga", 0.8333, 0.6667, 0.1089], ["Ga", 0.8333, 0.1667, 0.1089], ["N", 0.1667, 0.6667, 0.1223], ["N", 0.3333, 1.0, 0.1223], ["N", 0.1667, 0.1667, 0.1223], ["N", 0.3333, 0.5, 0.1223], ["N", 0.5, 0.8333, 0.1223], ["N", 0.5, 0.3333, 0.1223], ["N", 0.6667, 0.6667, 0.1223], ["N", 0.8333, 1.0, 0.1223], ["N", 0.6667, 0.1667, 0.1223], ["N", 0.8333, 0.5, 0.1223], ["N", 0.0, 0.8333, 0.1223], ["N", 1.0, 0.3333, 0.1223], ["Ga", 0.1667, 0.6667, 0.1634], ["Ga", 0.3333, 1.0, 0.1634], ["Ga", 0.1667, 0.1667, 0.1634], ["Ga", 0.3333, 0.5, 0.1634], ["Ga", 0.5, 0.8333, 0.1634], ["Ga", 0.5, 0.3333, 0.1634], ["Ga", 0.6667, 0.6667, 0.1634], ["Ga", 0.8333, 1.0, 0.1634], ["Ga", 0.6667, 0.1667, 0.1634], ["Ga", 0.8333, 0.5, 0.1634], ["Ga", 0.0, 0.8333, 0.1634], ["Ga", 1.0, 0.3333, 0.1634], ["N", 0.0, 0.5, 0.1768], ["N", 0.1667, 0.8333, 0.1768], ["N", 0.0, 0.0, 0.1768], ["N", 0.1667, 0.3333, 0.1768], ["N", 0.3333, 0.6667, 0.1768], ["N", 0.3333, 0.1667, 0.1768], ["N", 0.5, 0.5, 0.1768], ["N", 0.6667, 0.8333, 0.1768], ["N", 0.5, 0.0, 0.1768], ["N", 0.6667, 0.3333, 0.1768], ["N", 0.8333, 0.6667, 0.1768], ["N", 0.8333, 0.1667, 0.1768], ["Ga", 0.0, 0.5, 0.2178], ["Ga", 0.1667, 0.8333, 0.2178], ["Ga", 0.0, 0.0, 0.2178], ["Ga", 0.1667, 0.3333, 0.2178], ["Ga", 0.3333, 0.6667, 0.2178], ["Ga", 0.3333, 0.1667, 0.2178], ["Ga", 0.5, 0.5, 0.2178], ["Ga", 0.6667, 0.8333, 0.2178], ["Ga", 0.5, 0.0, 0.2178], ["Ga", 0.6667, 0.3333, 0.2178], ["Ga", 0.8333, 0.6667, 0.2178], ["Ga", 0.8333, 0.1667, 0.2178], ["N", 0.1667, 0.6667, 0.2313], ["N", 0.3333, 1.0, 0.2313], ["N", 0.1667, 0.1667, 0.2313], ["N", 0.3333, 0.5, 0.2313], ["N", 0.5, 0.8333, 0.2313], ["N", 0.5, 0.3333, 0.2313], ["N", 0.6667, 0.6667, 0.2313], ["N", 0.8333, 1.0, 0.2313], ["N", 0.6667, 0.1667, 0.2313], ["N", 0.8333, 0.5, 0.2313], ["N", 0.0, 0.8333, 0.2313], ["N", 1.0, 0.3333, 0.2313], ["H", 0.3333, 1.0, 0.2527], ["H", 0.1667, 0.1667, 0.2527], ["H", 0.3333, 0.5, 0.2527], ["H", 0.5, 0.8333, 0.2527], ["H", 0.6667, 0.6667, 0.2527], ["H", 0.6667, 0.1667, 0.2527], ["H", 0.8333, 0.5, 0.2527], ["H", 0.0, 0.8333, 0.2527], ["H", 1.0, 0.3333, 0.2527], ["O", 0.3224, 0.1619, 0.6241], ["O", 0.7696, 0.8092, 0.8638], ["O", 0.0363, 0.1843, 0.6736], ["Ti", 0.3085, 0.1475, 0.6602], ["O", 0.9194, 0.4532, 0.7672], ["O", 0.6895, 0.6103, 0.9074], ["O", 0.5345, 0.7037, 0.6704], ["Ti", 0.5949, 0.2544, 0.8922], ["O", 0.7322, 0.2159, 0.6813], ["Ti", 0.6049, 0.1582, 0.6519], ["O", 0.7742, 0.4361, 0.7156], ["O", 0.793, 0.6413, 0.9619], ["Ta", 0.656, 0.0086, 0.9398], ["Ta", 0.5874, 0.4669, 0.7923], ["O", 0.302, 0.6638, 0.9605], ["O", 0.8028, 0.7194, 0.7228], ["O", 0.6959, 0.9092, 0.7344], ["Ta", 0.6575, 0.4896, 0.9413], ["O", 0.0143, 0.6889, 0.6717], ["Ti", 0.7513, 0.3483, 0.7478], ["O", 0.538, 0.532, 0.6259], ["O", 0.6834, 0.5659, 0.8274], ["O", 0.7898, 0.0127, 0.6863], ["Ta", 0.4651, 0.9133, 0.8728], ["O", 0.2706, 0.9455, 0.7789], ["Ti", 0.9899, 0.9992, 0.9251], ["O", 0.9967, 0.4989, 0.9628], ["O", 0.826, 0.1791, 0.9603], ["O", 0.3312, 0.6847, 0.6254], ["O", 0.9358, 0.0894, 0.8439], ["O", 0.5159, 0.9955, 0.7297], ["Ti", 0.038, 0.4985, 0.7957], ["O", 0.2938, 0.2874, 0.6807], ["Ta", 0.4351, 0.6248, 0.7546], ["O", 0.6946, 0.4953, 0.7602], ["O", 0.843, 0.0199, 0.908], ["O", 0.4036, 0.3259, 0.786], ["O", 0.6491, 0.8262, 0.6269], ["O", 0.0156, 0.3283, 0.8045], ["O", 0.1485, 0.9983, 0.6732], ["O", 0.0176, 0.5201, 0.6257], ["O", 0.9833, 0.9945, 0.9617], ["O", 0.5501, 0.2427, 0.7451], ["O", 0.692, 0.3592, 0.9628], ["O", 0.4858, 0.5921, 0.8628], ["O", 0.1032, 0.1521, 0.7867], ["Ti", 0.6558, 0.9981, 0.7637], ["Ta", 0.6631, 0.6124, 0.8676], ["O", 0.6544, 0.5454, 0.6784], ["O", 0.2102, 0.6707, 0.7931], ["O", 0.946, 0.5178, 0.8247], ["Ti", 0.8054, 0.985, 0.8694], ["O", 0.7568, 0.1783, 0.7415], ["Ta", 0.6742, 0.5393, 0.7166], ["O", 0.3348, 0.1773, 0.9625], ["O", 0.8096, 0.4718, 0.9172], ["O", 0.5578, 0.617, 0.7835], ["O", 0.0891, 0.6664, 0.9101], ["O", 0.6616, 0.3449, 0.808], ["O", 0.9693, 0.8386, 0.9102], ["O", 0.5374, 0.9514, 0.6807], ["Ta", 0.4817, 0.8106, 0.6492], ["Ti", 0.152, 0.6645, 0.9465], ["O", 0.8359, 0.1315, 0.6284], ["O", 0.3879, 0.8917, 0.8341], ["Ti", 0.9604, 0.149, 0.8072], ["O", 0.1439, 0.8011, 0.9631], ["O", 0.8515, 0.8454, 0.6705], ["O", 0.1846, 0.3441, 0.6263], ["O", 0.2753, 0.9252, 0.7207], ["Ta", 0.7638, 0.4299, 0.8408], ["O", 0.2797, 0.4691, 0.7675], ["Ti", 0.2386, 0.2742, 0.7645], ["O", 0.5435, 0.9082, 0.9091], ["Ti", 0.0089, 0.826, 0.6525], ["O", 0.521, 0.0416, 0.7801], ["O", 0.6749, 0.8777, 0.961], ["O", 0.5234, 0.9918, 0.6275], ["O", 0.9922, 0.9906, 0.627], ["O", 0.0047, 0.3703, 0.9135], ["O", 0.4964, 0.4715, 0.9607], ["Ta", 0.3598, 0.8558, 0.7961], ["O", 0.7915, 0.0466, 0.7895], ["O", 0.9914, 0.0002, 0.721], ["O", 0.8595, 0.6128, 0.8665], ["O", 0.4883, 0.8061, 0.7768], ["O", 0.4591, 0.078, 0.8816], ["Ti", 0.1792, 0.3577, 0.6625], ["O", 0.8324, 0.6989, 0.6281], ["Ti", 0.8225, 0.8879, 0.7092], ["Ti", 0.6901, 0.0788, 0.7053], ["O", 0.6398, 0.9668, 0.8572], ["O", 0.1887, 0.4287, 0.8554], ["O", 0.6554, 0.2913, 0.6269], ["O", 0.3284, 0.4404, 0.9105], ["O", 0.5237, 0.0128, 0.962], ["O", 0.6039, 0.4032, 0.8682], ["Ti", 0.1248, 0.6331, 0.6524], ["O", 0.3638, 0.705, 0.7275], ["O", 0.4631, 0.1497, 0.6727], ["O", 0.695, 0.194, 0.9172], ["O", 0.7407, 0.2859, 0.864], ["O", 0.1969, 0.3276, 0.9617], ["Ti", 0.1525, 0.1544, 0.7092], ["O", 0.1451, 0.278, 0.7306], ["O", 0.1505, 0.4977, 0.6717], ["O", 0.3055, 0.7748, 0.6707], ["O", 0.3292, 0.7226, 0.8799], ["O", 0.135, 0.8128, 0.6274], ["O", 0.2768, 0.1545, 0.7392], ["Ta", 0.3055, 0.2913, 0.9373], ["Ti", 0.3709, 0.8461, 0.7064], ["Ti", 0.6609, 0.6607, 0.6483], ["O", 0.1632, 0.1438, 0.9161], ["Ta", 0.869, 0.3462, 0.9355], ["O", 0.5071, 0.5426, 0.7293], ["Ti", 0.9288, 0.6623, 0.902], ["Ta", 0.3941, 0.0624, 0.7486], ["O", 0.5085, 0.3186, 0.9185], ["Ti", 0.8962, 0.0443, 0.6512], ["Ta", 0.3094, 0.5369, 0.88]]}, "definitions": "The barrier for holes is the channel's valence edge less the insulator's, and that for electrons is the insulator's conduction edge less the channel's. By our own rule, the glass's valence edge passes over one filled level for every 20 anions, which in oxides usually puts it 0.2 to 0.7 eV under the highest, and with nitrogen can put it further. Its conduction edge passes over up to as many empty levels that are spread over fewer than ten atoms.", "run_times": ["r²SCAN and HSE06 on the channel's crystal (4 atoms): 11 s on 16 vCPUs (Intel Xeon).", "melt, quench and vibrations of the glass with PET-MAD, 6 runs (96 atoms): 2,387 to 5,076 s each on 4 vCPUs (AMD EPYC).", "r²SCAN relaxation of the glass in the DFT code, 6 runs (96 atoms): 138 to 1,057 s each on 16 vCPUs (AMD EPYC, Intel Xeon).", "levels of the glass in the DFT code, once with HSE06 and twice with dielectric-dependent PBE0, 6 runs (96 atoms): 223 to 655 s each on 16 vCPUs (AMD EPYC, Intel Xeon).", "melt and quench of the insulator on the channel with PET-MAD, 10 runs (289 atoms): 790 to 1,932 s each on 16 vCPUs (AMD EPYC, Intel Xeon).", "r²SCAN relaxation of the stack in the DFT code, 10 runs (379 atoms): 419 to 1,369 s each on 16 vCPUs (AMD EPYC, Intel Xeon)."]}